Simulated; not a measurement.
{"formula": "TiSnO4", "space_group": "Cm", "property": "doping limits", "method": {"name": "r²SCAN supercells of the charged native defects, at one k-point, corrected for their size, and set against HSE06's band edges", "program": "VASP 6.6.1, with our DFT code for the band edges and the permittivity, and pydefect 0.10.1 for the correction", "known_error": "Where two crystals' limits differed by 0.75 eV or more, the one with the lower value had reached the higher measured carrier density in 26 of 26 p-type pairs, mostly against three oxides, and 36 of 47 n-type ones, and in wide gaps the limits can be too hopeful by 0.7 eV or more."}, "notes": ["The limits are from vacancies of Ti, Sn and O; interstitial Ti, Sn and O; the antisites O on Ti, O on Sn, Ti on O, Sn on O and Sn on Ti. Of the sites of O, only three were calculated. Net charges are in brackets, with any spin. With its electrons paired, each is taken at its usual charges, or, if it has none, at growing charges of both signs, up to one that is too great for it, and beyond 4 only as far as its ions' full charges lead. Unpaired electrons are tried where one of those states has a level for them. A listed state needn't be the defect's stable one anywhere in the gap, and at a high charge may include carriers that the host traps beside it. The supercell has 90 atoms, and its images lie 9.9 Å apart. There, at one mean-value k-point, away from Γ, VASP relaxed 137 defect structures with PBEsol, and then, with r²SCAN, each defect's best at each charge that it held. A relaxation stops, often at its first step in the second functional, once it is predicted to gain under 4 meV more in the first or 8 meV in the second, and that gain is counted. One that runs out of steps may have up to 50 meV left. The size correction (after Kumagai and Oba) uses a static permittivity of 19 to 59 by axis.", "A limit is the Fermi level at which the first of these native defects costs nothing, and says nothing of whether a dopant dissolves or is shallow.", "The remaining notes are on the crystal's structure and ground state.", "The gap in r²SCAN is typically 20 to 30% too narrow, by our tests."], "caution": "Some of these results are doubtful; see the notes after them.", "values": {"host_band_gap_eV": 3.67, "p_type_limit_above_valence_band_eV": null, "n_type_limit_below_conduction_band_eV": -0.1, "growth_for_these_limits": "the best for each doping", "are_only_lower_bounds": true}, "structure": {"cell": {"a": 9.078, "b": 6.603, "c": 7.346, "beta": 112.33}, "sites": [["Ti", "2a", 0, 0, 0], ["Ti", "2a", 0.02, 0, 0.5073], ["Ti", "2a", 0.3414, 0, 0.8175], ["Sn", "2a", 0.343, 0, 0.317], ["Sn", "2a", 0.6761, 0, 0.1499], ["Sn", "2a", 0.6811, 0, 0.6532], ["O", "2a", 0.1153, 0, 0.7772], ["O", "2a", 0.2446, 0, 0.5303], ["O", "2a", 0.4383, 0, 0.1052], ["O", "2a", 0.5667, 0, 0.8463], ["O", "2a", 0.7909, 0, 0.4534], ["O", "2a", 0.9136, 0, 0.1893], ["O", "4b", 0.0144, 0.297, 0.4802], ["O", "4b", 0.1692, 0.1922, 0.1442], ["O", "4b", 0.351, 0.3019, 0.829]], "relaxed_in": "r²SCAN", "starting_structure": "a calculated one from the Materials Project"}, "ground_state": {"method": "r²SCAN", "program": "our DFT code", "energy_above_hull_meV_per_atom": 34, "magnetic_order": "none"}, "notes_on_the_results": {"notes": ["Aligned by the mean electrostatic potential, HSE06's valence-band top lies 0.76 eV below r²SCAN's, and its conduction-band bottom 0.50 eV above r²SCAN's, whose gap is 2.41 eV with the supercell's settings. These values leave out spin–orbit coupling, which hardly changes the ground state's gap. HSE06 can make a gap this wide too narrow, and both limits too hopeful. In our tests the limits were up to 0.7 eV too hopeful in main-group oxides and nitrides, and the gaps fell shortest in salts, while those of titanates and a tantalate were about right. The chemical potentials are bounded by the crystal's competing phases, calculated in our DFT code with r²SCAN at 0 K, and by O₂ at 1000 K and 1 bar, with free energies from CODATA and the NIST-JANAF tables. Any lower form of its own formula is ignored. These energies put the crystal 34 meV per atom above its competing phases of other formulas, so it is taken as level with them, which narrows the chemical potentials' range or fixes them.", "p-type limit: not settled, since the atoms didn't settle around one form of Ti on O (6+), which might pin first. The structures that did settle put it at 1.22 eV or more, counted from the valence-band top into the gap. With the Fermi level at that value, interstitial Ti (4+) costs nothing. This is with chemical potentials, counted from the elements at 0 K, of −7.78 eV for Ti, −3.41 eV for Sn and −1.10 eV for O, in equilibrium with O₂ gas at 1000 K and 1 bar, solid SnO₂ from the Materials Project and solid TiO₂ from the Materials Project.", "In that growth, with the Fermi level at the valence-band top, the formation energies, in the order in which the donors would pin it, are −4.89 eV for interstitial Ti (4+), −2.30 eV for the O vacancy (2+), −6.24 eV for Ti on O (6+), −3.82 eV for interstitial Sn (4+), −3.94 eV for Sn on O (6+), −3.14 eV for Sn on O (5+, spin 1/2), −2.30 eV for Sn on O (4+), −2.59 eV for Ti on O (5+, spin 1/2), −0.69 eV for Ti on O (4+), 1.12 eV for Sn on O (3+, spin 1/2), 1.81 eV for Ti on O (3+, spin 1/2), 3.83 eV for Sn on O (2+), 4.35 eV for Ti on O (2+), 7.84 eV for O on Ti (2+, spin 1) and 8.40 eV for O on Ti (+, spin 1/2). Interstitial Ti (4+) has 5 O at 1.83 to 2.08 Å.", "n-type limit: −0.10 eV, counted from the conduction-band bottom into the gap, and so inside the band. Only with the Fermi level there would the Sn vacancy (4−) cost nothing. In a gap this wide, the error in that edge leaves it open whether n-type doping is hindered. This is with chemical potentials, counted from the elements at 0 K, of −4.37 eV for Ti, 0.00 eV for Sn and −2.80 eV for O, in equilibrium with elemental Sn, solid SnO₂ from the Materials Project and solid TiO₂ from the Materials Project.", "In that growth, with the Fermi level at the conduction-band bottom, the formation energies, in the order in which the acceptors would pin it, are 0.41 eV for the Sn vacancy (4−), 1.20 eV for the Ti vacancy (4−), 4.67 eV for O on Sn (4−), 3.63 eV for the Ti vacancy (3−, spin 1/2), 2.43 eV for interstitial O (2−), 5.58 eV for O on Ti (4−), 6.42 eV for O on Sn (3−, spin 1/2), 7.17 eV for O on Ti (3−, spin 1/2), 4.13 eV for interstitial O (−, spin 1/2), 8.27 eV for O on Sn (2−), 9.30 eV for O on Ti (2−), 10.53 eV for O on Sn (−, spin 1/2) and 11.02 eV for O on Ti (−, spin 1/2). For O on Ti (6−) and O on Sn (6−) there is only a rough estimate from PBEsol, by which each would pin the Fermi level later. Around the Sn vacancy (4−), its 6 nearest O (at first 2.06 Å away) move about 0.15 Å outwards.", "O on Ti (4+), O on Ti (3+), O on Sn (2+) and O on Sn (+) are left out, since each doesn't hold that charge here, and takes electrons from the valence band or from distant atoms. Interstitial Sn (2+), Ti on O (2−), Ti on O (−), Sn on O (2−), Sn on O (−), Sn on Ti (2−) and Sn on Ti (−) are left out, since each doesn't hold that charge here, and gives electrons to the conduction band or to distant atoms. Whether a defect holds a charge was tested only in PBEsol or r²SCAN, so a state that is left out might be held with the Fermi level between r²SCAN's band edge and HSE06's. The n-type limit lies beyond r²SCAN's own band edge, so such a state could pin the Fermi level sooner. Ti on Sn wasn't calculated, being neutral at the ions' usual charges. But such an added ion may take another charge, so a limit may be too hopeful.", "A self-trapped electron in the perfect crystal, which isn't counted here, costs nothing with the Fermi level 0.29 eV below the conduction-band bottom, so by this method it pins the Fermi level there first.", "The remaining notes are on the crystal's structure and ground state.", "Another structure of this formula, one from the Materials Project in space group Cmmm, lies 9 meV per atom below the crystal."]}, "run_times": {"this_property": ["Our DFT code, r²SCAN single point (18 atoms, 48 k-points): 13 s on 4 vCPUs (AMD EPYC).", "Our DFT code, HSE06 single point (18 atoms, 48 k-points): 56 s on 16 vCPUs (AMD EPYC).", "Our DFT code, r²SCAN single point with band energies (18 atoms, 100 k-points, bands at 4 k-points): 22 s on 4 vCPUs (AMD EPYC).", "Our DFT code, r²SCAN DFPT Γ-point phonons, permittivity and Born charges with their ground state (18 atoms, 75 k-points, further k-points of its own for the field's response): 65 s on 16 vCPUs (AMD EPYC).", "pydefect, finite-size charge corrections, 167 runs: 2 to 3 s each on 4 vCPUs, summing to 6.2 min.", "Its runs, timed or not, include those on the perfect crystal, and any on an element, but not those behind its hull of competing phases."]}}